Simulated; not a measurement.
{"formula": "Mg2AgAu5", "space_group": "I4/mmm", "property": "plasma frequency and Fermi velocity", "method": {"name": "r²SCAN", "program": "The DFT code and BoltzTraP2 26.3.1", "known_error": "In our tests on 28 metals, its plasma frequencies missed the measured ones by 13% in the median and were mostly too high, most of all in the magnets Fe and FeSn, at 1.7 and 2.6 times the measured."}, "notes": ["BoltzTraP2 interpolated the bands from 2393 irreducible k-points. The sums over the Fermi surface are at 300 K, without spin–orbit coupling. The plasma frequency is Drude's, unscreened. All electrons are taken to have one mean free path λ, which isn't calculated. Correlations that make electrons heavier are left out."], "values": {"plasma_frequency_eV": 7.47, "rms_fermi_velocity_1e5_m_per_s": 11.5, "resistivity_times_mean_free_path_1e-16_ohm_m2": 10.6, "lowest_plasma_frequency_eV": 7.45, "highest_plasma_frequency_eV": 7.5, "resistivity_times_mean_free_path_along_best_axis_1e-16_ohm_m2": 10.6, "resistivity_times_mean_free_path_along_worst_axis_1e-16_ohm_m2": 10.7}, "structure": {"cell": {"a": 5.865, "c": 8.038}, "sites": [["Mg", "4c", 0, 0.5, 0], ["Ag", "2a", 0, 0, 0], ["Au", "2b", 0, 0, 0.5], ["Au", "8f", 0.25, 0.25, 0.25]], "relaxed_in": "r²SCAN", "starting_structure": "a calculated one from the Alexandria database"}, "ground_state": {"method": "r²SCAN", "program": "dft", "energy_above_hull_meV_per_atom": 21, "magnetic_order": "none"}, "notes_on_the_results": {"notes": ["The plasma frequency is 7.45 eV in the ab plane and 7.50 along c, with a root mean square of 7.47. On their own k-mesh, these sums have 0.28 states per eV and atom at the Fermi level.", "The resistivity times λ is 10.7 × 10⁻¹⁶ Ω m² in the ab plane and 10.6 along c, with a harmonic mean of 10.6.", "The remaining notes are on the crystal's structure and ground state.", "The crystal's relaxation began in space group Fmmm with 8 atoms in the primitive cell, and ended within 0.03 Å of the higher symmetry of space group I4/mmm."]}, "run_times": {"this_property": ["r²SCAN single point with band energies, 2 runs (8 atoms, 7×7×7 k-mesh): 13 s (bands at 59 k-points) and 21 s (bands at 150 k-points) on 4 vCPUs (AMD EPYC).", "r²SCAN single point with band energies, 9 runs (8 atoms, 7×7×7 k-mesh): from 11 s (bands at 320 k-points) to 21 s (bands at 798 k-points) on 16 vCPUs (AMD EPYC), summing to 2.3 min.", "BoltzTraP2, band interpolation and Boltzmann transport, 5 runs (8 atoms, 6 bands): from 9 s (59 irreducible k-points) to 57 s (2,393 irreducible k-points) on 4 vCPUs (AMD EPYC), summing to 1.7 min.", "Together these used 46 vCPU-minutes."]}}